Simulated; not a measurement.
{"formula": "ZnIn2Se2S2", "space_group": "P1", "property": "point defect", "of": {"defect": "Fe on Zn's site"}, "method": {"name": "r²SCAN+rVV10 supercell at one k-point, searched from several starting structures in PBEsol, corrected for its size, and set against HSE06's band edges", "program": "VASP 6.6.1, with our DFT code for the band edges and the permittivity, and pydefect 0.10.1 for the correction", "known_error": "Twenty-nine levels of Ti to Cu, nearly all in tetrahedral semiconductors, were 0.2 eV from measured ones on average, but both in gaps of over 3.5 eV were 0.8 too high; formation energies were 0.5 eV off for Schottky and Frenkel pairs, nearly all in halides, and a like calculation of neutral oxygen vacancies was 0.8 eV off."}, "notes": ["Charges from +4 to −4 were calculated, in a supercell of 49 atoms whose images lie 10.5 Å apart. There, at one mean-value k-point, away from Γ, VASP relaxed 52 defect structures with PBEsol, and then, with r²SCAN+rVV10, the best at each charge that the defect held. A relaxation stops, often at its first step in the second functional, once it is predicted to gain under 4 meV more in the first or 8 meV in the second, and that gain is counted. One that runs out of steps may have up to 50 meV left. The size correction (after Kumagai and Oba) uses a static permittivity of 9.3 to 10.2 by axis.", "Where Fe has a partly filled d or f shell, its levels are less sure, since r²SCAN misplaces such a shell.", "An electron that might trap itself beside it wasn't sought. Only the nearest neighbours are listed, so longer bonds may be left out.", "The remaining notes are on the crystal's structure and ground state.", "The gap in r²SCAN+rVV10 is typically 20 to 30% too narrow, by our tests."], "structure": {"cell": {"a": 5.554, "b": 5.603, "c": 6.878, "alpha": 113.34, "beta": 113.83, "gamma": 89.97}, "sites": [["Zn", "1a", 0, 0, 0], ["In", "1a", 0.5019, 0.4864, 0.0034], ["In", "1a", 0.7421, 0.2404, 0.5018], ["Se", "1a", 0.1322, 0.6447, 0.7328], ["Se", "1a", 0.9236, 0.8591, 0.2698], ["S", "1a", 0.3499, 0.3689, 0.2528], ["S", "1a", 0.6189, 0.0925, 0.7507]], "relaxed_in": "r²SCAN+rVV10", "starting_structure": "a calculated one from the Open Quantum Materials Database"}, "values": {"host_band_gap_eV": 2.18, "stable_charges": [1, 0], "transition_levels": [{"charges": "+1/0", "above_valence_band_eV": 0.85, "below_conduction_band_eV": 1.33}], "formation_energy_with_fermi_level_at_valence_band_top_eV": {"+1": -0.67, "0": 0.18, "-1": 2.49}, "formation_energy_with_fermi_level_in_mid_gap_eV": 0.18, "growth_for_these_energies": {"favours_the_defect": "most", "chemical_potentials_from_elements_at_0_K_eV": {"Fe": -0.16, "Zn": -1.08}, "in_equilibrium_with": ["the phases into which the crystal would decompose, in its place", "solid ZnIn₂S₄ from the Materials Project", "solid ZnIn₂Se₄ from the Materials Project", "solid FeS from the Materials Project", "solid In₂Se₃ from the Materials Project"]}, "unpaired_electrons": {"+1": 5, "0": 4}, "capture_of_a_carrier": {"charge_before": 1, "captures": "electron", "zero_phonon_line_eV": 1.33, "relaxation_energy_eV": 0.23, "mean_phonon_energy_meV": 28, "huang_rhys_factor": 8.1, "classical_barrier_to_nonradiative_capture_eV": 1.3, "emission_peak_if_radiative_eV": 1.1, "emission_width_at_300_K_eV": 0.27}}, "ground_state": {"method": "r²SCAN+rVV10", "program": "our DFT code", "energy_above_hull_meV_per_atom": 18, "magnetic_order": "none"}, "notes_on_the_results": {"notes": ["Aligned by the mean electrostatic potential, HSE06's valence-band top lies 0.31 eV below r²SCAN+rVV10's, and its conduction-band bottom 0.21 eV above r²SCAN+rVV10's, whose gap is 1.67 eV with the supercell's settings. Unless it is said below, a deep level stays put while those edges move, so its depth changes by that edge's shift.", "No negative state was found to be stable in the gap (though the crossing (0/−1) lies only 0.12 eV inside the conduction band).", "At a charge of 0, with four unpaired electrons and 93% of the atoms' spin on one Fe, it has 2 S at 2.30 Å and 2 Se at 2.45 Å, where Zn had 2 S at 2.34 Å and 2 Se at 2.46 Å. At a charge of +1, with five unpaired electrons and 84% of the atoms' spin on one Fe, it has 2 S at 2.27 Å and 2 Se at 2.42 Å, where Zn had 2 S at 2.34 Å and 2 Se at 2.46 Å.", "These energies put the crystal 18 meV per atom above its competing phases of other formulas, which is within the functional's error, so it is taken as level with them, which narrows the chemical potentials' range or fixes them.", "At a charge of +1 the defect can capture an electron from the conduction-band bottom, which frees 1.33 eV. The atoms then move, by 1.8 amu^½ Å in mass-weighted distance, and give 0.23 eV to phonons, so the emission peaks at 1.10 eV. Of that relaxation, 0.10 eV is the correction for the cell's size, mostly for the ions' polarisation beyond it. The motion and its forces are only those within the cell. By the forces that set off that motion, the phonons' mean energy is 28 meV, and so the Huang–Rhys factor is 8.1. That makes the band 0.19 eV wide at half its height in the cold, and 0.27 eV at 300 K. The two states' parabolas cross 1.3 eV up, which is the classical barrier to capture without light. Any error in HSE06's gap passes into these energies. Stiff modes rule the phonons' mean energy, so the Huang–Rhys factor is a lower bound. This isn't the light of a transition within Fe's own d or f shells, which wasn't calculated. In our tests in GaN, this method's emission peaks were 0.15 to 0.9 eV too low.", "With the Fermi level at the valence-band top, the formation energy is 1.29 eV at a charge of +3, 0.47 eV at +2, 6.00 eV at −2, 9.17 eV at −3 and 12.77 eV at −4. By these runs those charges are never stable, and in a larger cell the defect may not keep them.", "With the Fermi level less than 0.67 eV above the valence-band top its energy is below zero, so it would form until it had pushed the Fermi level back."]}, "run_times": {"this_property": ["Our DFT code, r²SCAN single point (7 atoms, 4×4×4 k-mesh): 13 s on 4 vCPUs (AMD EPYC).", "Our DFT code, r²SCAN single point (7 atoms, 294 k-points): 16 s on 16 vCPUs (AMD EPYC).", "Our DFT code, r²SCAN single point with band energies (7 atoms, 4×4×4 k-mesh, bands at 202 k-points): 14 s on 16 vCPUs (AMD EPYC).", "Our DFT code, r²SCAN single point with band energies (7 atoms, 4×4×4 k-mesh, bands at 7 k-points): 12 s on 4 vCPUs (AMD EPYC).", "Our DFT code, HSE06 single point (7 atoms, 4×4×4 k-mesh): 50 s on 16 vCPUs (AMD EPYC).", "Our DFT code, r²SCAN single point with band energies (7 atoms, 150 k-points, bands at 4 k-points): 27 s on 4 vCPUs (Intel Xeon).", "Our DFT code, r²SCAN DFPT Γ-point phonons, permittivity and Born charges with their ground state (7 atoms, 96 k-points, 294-point k-mesh for the density and further k-points of its own for the field's response): 85 s on 16 vCPUs (AMD EPYC).", "pydefect, finite-size charge corrections, 61 runs: 2 to 3 s each on 4 vCPUs, summing to 2.4 min.", "Its runs, timed or not, include those on the perfect crystal, and any on an element, but not those behind its hull of competing phases."]}}